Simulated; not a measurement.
{"formula": "La2IrPt3Al4", "space_group": "P-4m2", "property": "optical response and colour of a metal", "method": {"name": "r²SCAN", "program": "dft", "known_error": "In our tests on 21 metals, its reflectance near 633 nm missed the measured one by 4 percentage points in the median, but by 19 to 28 in copper, TiN and AuAl₂, and in an earlier test by 38 in VN."}, "notes": ["The spectrum is that of independent particles, without local fields or spin–orbit coupling. The free electrons' damping isn't calculated, but taken as 0.1 eV. The transitions between bands are smeared by 0.1 eV, and their lifetimes, which would smooth peaks and dips, are left out.", "A reflectance is a flat surface's at normal incidence, and the colour is that of its mirror reflection in daylight. They and ε are means over polarisations. The film is free-standing and has that mean ε, and the sunlight is AM1.5G. The sphere is far smaller than the wavelength, and a value for a range is a mean over photon energy.", "r²SCAN misplaces the f levels of La, so the transitions from or to them are unreliable.", "The lowest plasmon is taken as the first energy at which ε₁ rises through zero with an ε₂ under 2, or under 5 if that zero is sharp. The strongest peak of energy loss can lie far higher. Over 8 eV ε₁ often grazes zero, so the plasmon can be many eV wide, and another zero could have counted. Its energy hasn't been tested against measurement."], "structure": {"cell": {"a": 4.295, "c": 10.428}, "sites": [["La", "2g", 0, 0.5, 0.2474], ["Ir", "1a", 0, 0, 0], ["Pt", "1b", 0.5, 0.5, 0], ["Pt", "2g", 0, 0.5, 0.6332], ["Al", "1c", 0.5, 0.5, 0.5], ["Al", "1d", 0, 0, 0.5], ["Al", "2g", 0, 0.5, 0.8767]], "relaxed_in": "r²SCAN", "starting_structure": "a calculated one from the Alexandria database"}, "values": {"unscreened_plasma_energy_of_free_electrons_eV": 3.99, "least_unscreened_plasma_energy_over_polarisations_eV": 2.94, "polarisation_of_plasmon_and_onset": "across c", "lowest_plasmon_eV": 14.42, "interband_onset_eV": null, "reflectance_percent": {"450 nm": 50, "550 nm": 53, "633 nm": 55, "650 nm": 56}, "permittivity_at_633_nm": {"ε1": -3.8, "ε2": 15}, "interband_ε2": {"0.5 eV": 55, "0.75 eV": 51, "1 eV": 36, "1.25 eV": 30, "1.5 eV": 23, "2 eV": 14, "3 eV": 8.6, "5 eV": 7.8}, "plasmonic_quality_−ε1/ε2_at_633_nm": 0.25, "colour_CIELAB": {"L*": 78, "a*": 0, "b*": 3, "C*": 3}, "sunlight_absorbed_by_an_opaque_piece_percent": 41, "daylight_through_a_10_nm_film_percent": 30, "width_of_hyperbolic_range_eV": 0.0, "absorption_of_a_small_sphere_in_water_um2_per_um3": {"400 to 700 nm": 21, "700 to 1350 nm": 5.6}, "mean_interband_ε2_from_800_to_2500_nm": 38}, "ground_state": {"method": "r²SCAN", "program": "dft", "energy_above_hull_meV_per_atom": 9, "magnetic_order": "none"}, "notes_on_the_results": {"notes": ["The free electrons' plasma energy is 3.99 eV (4.4 across c and 2.9 along c). The plasmon is given for light polarised across c, where the crystal conducts best. That polarisation's ε₁ first rises through zero at 2.06 eV, but with an ε₂ of 15 that is too damped to count as a plasmon. The lowest zero that is sharp, or has little loss, is the plasmon at 14.42 eV.", "For light polarised across c, the ε₂ of the transitions between bands is already over 1 at 0.3 eV, the lowest energy that is looked at, so no onset is given. A clear window, in which it stays under 1 just above the plasmon, is looked for only where the plasmon lies under 5 eV.", "At 633 nm, by axis, ε is −1.6 + 15i across c and −8.1 + 15i along c. Depending on the polarisation, it reflects 52% across c and 62% along c, a contrast of 10 points.", "The absorption of a small sphere of it in water has no strong, clear peak between 0.5 and 5 eV, but rises to 58 μm² per μm³ by 5 eV. The sphere's plasmon needs ε₁ near −3.5 and a small ε₂.", "From 2.59 eV to 3.33 eV, ε₁ is negative for one polarisation and positive for another, and that is the widest of several such stretches. But to count as hyperbolic it has to be larger in size than ε₂ in both, and no such range is 0.05 eV wide. Within that stretch it comes nearest at 3.00 eV, where ε is −3.1 + 9.0i across c and 2.7 + 7.9i along c."]}, "run_times": {"this_property": ["r²SCAN single point with independent-particle optics (10 atoms, 294 k-points, 147-point k-mesh for the optics, 156 bands, k·p interpolation between the k-points): 84 s on 4 vCPUs (AMD EPYC)."]}}